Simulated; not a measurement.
{"compound": "Os(C14H20Si2)", "formula": "C14H20OsSi2", "g_per_mol": 434.7, "ligands_with_charges_guessed_from_their_bond_lengths": {"C14H20Si2": "C[Si](C)(c1ccc[cH-]1)[Si](C)(C)[c-]1cccc1, bound by 10 C"}, "crystal": "The start is a measured structure (at 100 K, Holger Braunschweig et al., 2013, doi:10.1021/ic4012247; COD 4335650). As it's used here, it's in P2_1/c and is made of molecules, with 4 C14H20OsSi2 in a primitive cell.", "method": "Plane-wave PAW DFT in VASP 6.6.1, at 520 eV, without spin–orbit coupling. rev-vdW-DF2 relaxed the crystal, with its cell and in its starting symmetry unless a mode at Γ proved clearly unstable, and the free molecule. r²SCAN-D4, r²SCAN+rVV10 and, in all but the dearest crystals, PBE0-D4 are single points on those structures. The compound is taken to stay this crystal and to evaporate whole: melting, other crystal forms, the loss of a ligand and decomposition weren't calculated, so a value doesn't show that it can be sublimed. Each molecule is in a cube that keeps it over 9 Å from its images, with a dipole correction. The crystal's k-mesh is 2×2×1 for its energies, in a primitive cell of 8.4×12.2×14.8 Å, and repeats over at least 10.5 Å for its relaxation. PBE0's exact exchange is cut off at 7 Å in both phases. No larger or smaller molecule was tried in the vapour. Its vibrations weren't calculated, so it has no vapour pressure, and the crystal's stability is untested.", "known_errors": ["In a check against measurements, rev-vdW-DF2 met our marks for enthalpies and temperatures, but missed our mark for changes between like compounds. They're mostly halides, carbonyls, cyclopentadienyls and β-diketonates, with no amide or alkoxide. Some vibrations, single points and gases' shapes were redone after its first scores.", "On 69 measured crystals the enthalpy's mean error was 13% in rev-vdW-DF2, 13% in r²SCAN-D4, 19% in r²SCAN+rVV10 and 11% in PBE0-D4, with biases of +8%, +3%, +17% and +3%. Part of that is the measurements', as two of one compound differ by 13% on average, in the 39 that have several. In rev-vdW-DF2 the change between 92 like pairs was off by 14 kJ/mol (81% of its mean size), with the right sign in 40 of the 53 changes of 10 kJ/mol or more.", "On 29, the kelvins at which a measured pressure is reached were off by 8%, 12%, 8% and 12%, in that order of methods, and the pressures by a mean 1.0, 1.6, 1.0 and 1.7 powers of ten. For the 16 metal-organics, hypothetical packings included, log10 of the calculated pressure over the measured one averaged +1.2, +1.9, +0.1 and +2.4, and 9 M(acac)3's entropies of sublimation were 12 to 20% too high, which r²SCAN+rVV10's high enthalpies offset.", "Hypothetical packings were off by 24% in 25 enthalpies and 15% in 6 temperatures, in rev-vdW-DF2. The worst temperature, ZrBr4's, was off by -44%.", "A second DFT program, our DFT code, repeated 44 early crystals' static energies on the same structures. It differed by a mean 1.5% in r²SCAN+rVV10, but was always lower in rev-vdW-DF2: by 4 to 7% for compounds with carbon, and by up to 18% for halides.", "In small crystals, 680 eV (six tested) or finer grids (five) moved the static energies by 0.6% at most. Another 3 Å on the least vacuum and the mesh's least repeat (eleven) moved them by up to 0.3%, or 2% in SbI3. A larger cell for the vibrations moved six crystals' entropies by up to 1.6%, and their lowest optical modes by up to 7%, but in 39 whose first cell had forces of over 0.04 eV/Å it moved the entropy by up to 6%, and in 17 of those a low mode by 10 to 58%. ", "For a random 30 early molecules of over 35 atoms, a longer search of the gas's shapes, from another seed, gained at most 0.6 kJ/mol (0.3% of the static energy). "], "spin": {"net_unpaired_electrons": "0", "about": "No other spin of the crystal's own molecule was calculated."}, "sublimation": [{"change": "Os(C14H20Si2), crystal → Os(C14H20Si2), gas", "static_energy_kJ_per_mol": {"rev-vdW-DF2": 118.2, "r²SCAN-D4": 106.8, "r²SCAN+rVV10": 121.1, "PBE0-D4": 108.3, "range": "14.3 kJ/mol, 13% of their mean size"}, "enthalpy_at_298_K_kJ_per_mol_guessed_as_2RT_less": {"rev-vdW-DF2": 113.2, "r²SCAN-D4": 101.8, "r²SCAN+rVV10": 116.2, "PBE0-D4": 103.3, "range": "14.4 kJ/mol, 13% of their mean size"}}], "parts_of_the_first_static_energy_kJ_per_mol": {"parting_the_rigid_molecules_in_rev-vdW-DF2": 122.3, "their_relaxing_in_the_gas_in_rev-vdW-DF2": -4.1, "the_D4_term_of_r²SCAN-D4": 71.9, "the_D4_term_of_PBE0-D4": 118.6}, "in_rev-vdW-DF2": {"mean_bonds_Å": {"measured": {"Os–C": 2.186}, "relaxed_crystal": {"Os–C": 2.198}, "gas": {"Os–C": 2.197}}, "crystal": {"density_g_per_cm3": 2.026, "short_contacts_between_molecules_Å": {"C···H": 2.56, "H···H": 2.2, "C···C": 3.61, "Os···C": 4.04}, "space_group": "P2_1/c", "hall_symbol": "-P 2ybc", "cell_Å_and_degrees": [12.18, 8.375, 15.726, 90.0, 117.33, 90.0], "fractional_sites": "Os 0.3365 0.8909 0.2192; Si 0.2689 0.1613 0.3468; Si 0.1141 0.1598 0.1840; C 0.2016 0.1032 0.4290; C 0.3528 0.3584 0.3848; C 0.0988 0.3592 0.1237; C 0.9607 0.0940 0.1749; C 0.4636 0.7519 0.3454; C 0.5327 0.8721 0.3250; C 0.2233 0.7552 0.0872; C 0.2921 0.8756 0.0667; C 0.3740 0.8328 0.3659; C 0.4861 0.0262 0.3332; C 0.1440 0.8347 0.1191; C 0.2547 0.0290 0.0861; C 0.3861 0.0038 0.3579; C 0.1630 0.0058 0.1197; H 0.2768 0.0916 0.5027; H 0.1529 0.9876 0.4082; H 0.1353 0.1930 0.4291; H 0.2882 0.4580 0.3729; H 0.4200 0.3551 0.4616; H 0.4042 0.3832 0.3440; H 0.0788 0.4556 0.1623; H 0.0245 0.3566 0.0493; H 0.1855 0.3906 0.1218; H 0.8909 0.0845 0.0993; H 0.9263 0.1786 0.2111; H 0.9690 0.9761 0.2087; H 0.4780 0.6236 0.3462; H 0.6083 0.8502 0.3077; H 0.2282 0.6272 0.0780; H 0.3584 0.8549 0.0394; H 0.3071 0.7746 0.3836; H 0.5207 0.1403 0.3219; H 0.0805 0.7752 0.1400; H 0.2897 0.1436 0.0766"}, "gas": {"Os(C14H20Si2)": {"search": "The learned potential OrbMol-v2 relaxed 16 shaken starts, with any groups turned, and no other isomer tried. DFT relaxed the shape that it has in the crystal's start, and the potential's lowest. The second ended lower, by 2.9 kJ/mol.", "ligand_atoms_at_bonding_distance": "Os has 10 C", "dipole_D": 0.05, "structure_Å": "Os -0.320 -0.327 -0.838; Si 1.717 0.114 1.727; Si -0.291 1.346 2.012; C 2.295 -0.769 3.294; C 3.106 1.228 1.096; C -0.020 3.097 2.668; C -1.483 0.433 3.158; C -0.019 -2.511 -0.999; C 0.933 -1.852 -1.849; C -2.236 0.519 -1.566; C -1.149 1.316 -2.062; C 0.220 -2.073 0.352; C 1.755 -1.011 -1.024; C -2.195 0.560 -0.130; C -0.439 1.848 -0.928; C 1.322 -1.128 0.357; C -1.074 1.381 0.292; H 3.211 -1.351 3.098; H 1.527 -1.464 3.668; H 2.515 -0.049 4.100; H 3.357 1.996 1.845; H 4.020 0.646 0.894; H 2.820 1.746 0.167; H 0.636 3.678 2.001; H 0.448 3.082 3.666; H -0.979 3.635 2.750; H -1.060 0.353 4.172; H -1.688 -0.588 2.799; H -2.445 0.967 3.235; H -0.770 -3.230 -1.314; H 1.027 -1.980 -2.925; H -2.970 -0.009 -2.169; H -0.917 1.504 -3.107; H -0.339 -2.402 1.227; H 2.564 -0.377 -1.380; H -2.887 0.047 0.534; H 0.433 2.498 -0.980"}}}, "run_times": ["r²SCAN single point on a molecule, to choose its spin, in VASP (37 atoms): 60 s on 16 vCPUs (Intel Xeon).", "rev-vdW-DF2 relaxation of a crystal and its cell in VASP (148 atoms): 1,600 s on 16 vCPUs (AMD EPYC).", "single points on a crystal, up to r²SCAN+rVV10, in VASP (148 atoms): 492 s on 16 vCPUs (AMD EPYC).", "single points on a crystal, up to PBE0, in VASP (148 atoms): 1,922 s on 16 vCPUs (AMD EPYC).", "rev-vdW-DF2 single point on a molecule in its crystal's shape, in VASP (37 atoms): 155 s on 16 vCPUs (AMD EPYC).", "a search of a molecule's shapes, with the learned potential OrbMol-v2 (37 atoms): 108 s on 8 vCPUs (AMD EPYC).", "rev-vdW-DF2 relaxation of a molecule in VASP, 2 runs (37 atoms): 672 to 986 s each on 16 vCPUs (Intel Xeon).", "single points on a molecule, up to r²SCAN+rVV10, in VASP (37 atoms): 457 s on 16 vCPUs (AMD EPYC).", "single points on a molecule, up to PBE0, in VASP (37 atoms): 401 s on 16 vCPUs (AMD EPYC)."]}